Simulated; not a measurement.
{"formula": "Cs2CaThTe4", "space_group": "P2/m", "property": "lattice thermal conductivity", "of": {"temperature_K": 600}, "method": {"name": "the phonons' Boltzmann equation with three-phonon, four-phonon and isotope scattering, and wave-like tunnelling between branches, on forces from r²SCAN+rVV10", "program": "The DFT code, phono3py 4.13 and FourPhonon 1.3, with our own scripts for the force constants", "known_error": "In our tests near 300 K, some in PBEsol, crystals that were too anharmonic for this method or had imaginary modes came out at 0.3 to 4 times the measured value."}, "notes": ["The crystal is taken as perfectly ordered, and any mixing of its elements on one kind of site, as in a solid solution, would usually lower the conductivity, and greatly if their masses differ widely.", "An element's sites are numbered in the order in which the structure lists them.", "Wavevectors q are in the reciprocal axes of the conventional cell.", "The vibrations are calculated without spin–orbit coupling, which can shift them with such heavy atoms.", "The remaining notes are on the crystal's structure and ground state.", "The gap in r²SCAN+rVV10 is typically 20 to 30% too narrow, by our tests.", "With spin–orbit coupling a gap in r²SCAN+rVV10 is usually too narrow, so it needn't be nearer the real one than the gap without."], "caution": "Some of these results are doubtful; see the notes after them.", "values": {"conductivity_W_per_m_K": null}, "structure": {"cell": {"a": 7.972, "b": 4.658, "c": 9.248, "beta": 106.9}, "sites": [["Cs", "1a", 0, 0, 0], ["Cs", "1e", 0.5, 0.5, 0], ["Ca", "1f", 0, 0.5, 0.5], ["Th", "1g", 0.5, 0, 0.5], ["Te", "2m", 0.2395, 0, 0.6937], ["Te", "2n", 0.2735, 0.5, 0.3042]], "relaxed_in": "r²SCAN+rVV10", "starting_structure": "a calculated one from the Alexandria database"}, "ground_state": {"method": "r²SCAN+rVV10", "program": "dft", "energy_above_hull_meV_per_atom": 0, "magnetic_order": "none"}, "notes_on_the_results": {"notes": ["The conductivity isn't settled, since in displacements as large as thermal motion's at 600 K the cubic forces are 31.4% of the harmonic ones, and we trust force constants of the lattice at rest only up to 30%. Its phonons' widths are on average 4.6% of their frequencies. The fitted force constants give no imaginary phonon.", "The solution itself came to 0.74 W/(m K), as a mean over directions. That and the figures below may be far off, and count as no values. In our tests, crystals that were too anharmonic mostly came out at 0.4 to 0.9 times their measured conductivities, but CuI at 4 times. The force constants were fitted to the forces in 178 randomly displaced supercells, with Born charges found by perturbation theory with r²SCAN.", "By direction, the solution came to 0.69 W/(m K) along a, 0.84 along b and 0.71 along c, and its principal values are 0.66, 0.72 and 0.84. The lowest lies 26° from the normal to b and c.", "The heat capacity is 1.00 MJ/(m³ K). In displacements as large as classical thermal motion's, the cubic forces are 31% of the harmonic ones. The strongest bonds set that figure, which says little of a loosely held atom. Over all the modes, most of which carry little heat, the phonons' widths are on average 4.6% of their frequencies. Four-phonon collisions make 16% of the scattering of those that carry the heat.", "Half of the heat is carried by phonons below 31 cm⁻¹, and nine tenths below 70, in a spectrum that reaches 196. Half is carried by free paths of over 8.5 nm, in modes that hold 2.6% of the heat capacity. Half is carried by phonons that are faster than 1.4 km/s, and half by those that live longer than 5.6 ps. These medians follow whichever modes still carry the heat, so more scattering can raise them.", "By frequency, in steps of 10 cm⁻¹ from zero, the shares of the heat are 8, 21, 19, 21, 11, 5, 4, 3, 1 and 0%, with 5% above 100. By branch, counted from the lowest at each wavevector, the first 6 carry 29, 23, 21, 4, 4 and 2%, and the other 18 together 17%.", "These are the 8 modes with the largest shares of the heat on this mesh of 1,377 wavevectors, each with its number of equivalent wavevectors, its frequency, speed and lifetime, and their joint share: branch 3 at q = (1/9, 0, 0), ×2, 13 cm⁻¹, 2.7 km/s, 50 ps, 2.1%; branch 1 at q = (0, 1/17, 1/9), ×4, 9 cm⁻¹, 1.7 km/s, 75 ps, 1.9%; branch 3 at q = (0, 0, 1/9), ×2, 13 cm⁻¹, 3.0 km/s, 35 ps, 1.6%; branch 3 at q = (0, 1/17, 0), ×2, 13 cm⁻¹, 3.0 km/s, 33 ps, 1.5%; branch 1 at q = (1/9, 0, −1/9), ×2, 7 cm⁻¹, 1.4 km/s, 130 ps, 1.3%; branch 1 at q = (0, 1/17, 0), ×2, 6 cm⁻¹, 1.3 km/s, 120 ps, 1.1%; branch 1 at q = (1/9, 1/17, 0), ×4, 9 cm⁻¹, 1.3 km/s, 67 ps, 1.1%; branch 2 at q = (1/9, 0, −1/9), ×2, 8 cm⁻¹, 1.4 km/s, 95 ps, 1.1%. The modes nearest Γ also stand for the longer waves that the mesh misses, so their shares, and those of the lowest frequencies, depend on the mesh. The four-phonon rates are sampled at random, so the lifetime and share of a mode that is scattered mostly that way can be far off.", "It would be 19% higher without four-phonon scattering, the same with one isotope of each element, and 1% lower by relaxation times, which treat every collision as resisting the flow. Tunnelling between modes gives 14% of it, or 0.11 W/(m K), which is left out of the shares of the heat above. Our own correction for the longest sound waves, which phono3py's mesh samples poorly, gives 7% of the conductivity. In grains of 100 nm, whose walls scatter every phonon, it is 0.64 W/(m K), or 86% as much. That includes 0.11 W/(m K) of tunnelling, which was calculated again with the walls' scattering added to the modes' widths. Of the heat in those grains, tunnelling aside, half is carried below 34 cm⁻¹ and nine tenths below 73, and the lowest three branches carry 68%. With tunnelling, the conductivity within such a grain is 0.57 W/(m K) along a, 0.73 along b and 0.62 along c. Tunnelling isn't calculated again for the mean values without four-phonon scattering and with one isotope of each element, but is held at 0.11 W/(m K).", "By the fitted force constants, the lowest optical mode at Γ is 38 cm⁻¹, moving the atoms mostly along b, with 62% of its kinetic energy on Cs (36% on Cs2 and 26% on Cs1) and 29% on Te (20% on Te1); and the lowest mode of the waves that double the cell, at q = (1/2, 0, 1/2), is 25 cm⁻¹, moving the atoms mostly along b, with 36% of its kinetic energy on Te (34% on Te2), 33% on Th and 31% on Cs (31% on Cs1). Under 40 cm⁻¹ the fit can be off by tens of cm⁻¹, and can hide a weak instability. A mode can be low because its atoms are heavy, so these shares needn't show which atom is held most loosely.", "At 600 K its phonons are strongly damped. Heat then also shifts their frequencies, which is left out, and can change the value by a third or more.", "A separate calculation of its harmonic spectrum, by frozen waves, found no imaginary mode at its own wavevectors."]}, "run_times": {"this_property": ["Drawing of randomly displaced supercells: 1 s on 4 vCPUs (Intel Xeon).", "r²SCAN+rVV10 single point, 146 runs: from 5 s (24 atoms, 8 k-points) to 55 s (40 atoms, 2×2×2 k-mesh) on 16 vCPUs, summing to 49 min.", "r²SCAN+rVV10 single point, 36 runs (32 atoms, 4 k-points): 40 to 57 s each on 4 vCPUs (Intel Xeon), summing to 30 min.", "r²SCAN DFPT permittivity and Born charges with their ground state (8 atoms, 50 k-points, further k-points of its own for the field's response): 30 s on 16 vCPUs (AMD EPYC).", "phono3py and FourPhonon, phonon Boltzmann transport with three-phonon scattering and randomly sampled four-phonon processes, after a fit of force constants to given forces (8 atoms, 1,377 three-phonon q-points): 5.5 min on 16 vCPUs (Intel Xeon).", "Together these used 17 vCPU-hours."]}}